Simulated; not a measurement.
{"formula": "Cs2SrHgCl6", "space_group": "Fm-3m", "property": "spin–orbit splittings at the band edges", "method": {"name": "r²SCAN with spin–orbit coupling", "program": "dft", "known_error": "In our tests on 11 semiconductors with no atom heavier than tellurium, r²SCAN's split-off energies were typically 5% under the measured ones (in Carrier and Wei, arXiv:cond-mat/0403409), while its gaps are usually too narrow, and its spin splittings have had only one test against measurement (Sakano et al., arXiv:1205.3005)."}, "notes": ["The bands, and so the gap, were made self-consistent with spin–orbit coupling, with no atom moved.", "The crystal has an inversion, which with time reversal keeps every level twofold, so no band's spins are split.", "The remaining notes are on the crystal's structure and ground state.", "The gap of a halide in r²SCAN+rVV10 is typically 25 to 35% too narrow, by our tests."], "structure": {"cell": {"a": 10.898}, "sites": [["Cs", "8c", 0.25, 0.25, 0.25], ["Sr", "4a", 0, 0, 0], ["Hg", "4b", 0.5, 0.5, 0.5], ["Cl", "24e", 0.2576, 0, 0]], "relaxed_in": "r²SCAN+rVV10", "starting_structure": "a calculated one from the Alexandria database"}, "values": {"r²SCAN_gap_without_the_coupling_eV": 3.36, "r²SCAN_gap_with_the_coupling_eV": 3.31, "valence_top_at": "L", "conduction_bottom_at": "Γ", "valence_spin_splitting_meV": 0, "valence_spin_splitting_coefficient_α_eV_Å": 0, "conduction_spin_splitting_meV": 0, "conduction_spin_splitting_coefficient_α_eV_Å": 0}, "ground_state": {"method": "r²SCAN+rVV10", "program": "dft", "energy_above_hull_meV_per_atom": 31, "magnetic_order": "none"}, "notes_on_the_results": {"notes": ["Without the coupling, neither edge is a threefold level that lies clear of the other bands, so no split-off energy is given."]}, "run_times": {"this_property": ["r²SCAN single point, 2 runs (10 atoms): 8 s (3×3×3 k-mesh) and 9 s (5×5×5 k-mesh) on 4 vCPUs (Intel Xeon).", "r²SCAN single point with band energies, 2 runs (10 atoms, 3×3×3 k-mesh): 8 s (bands at 5 k-points) and 13 s (bands at 21 k-points) on 4 vCPUs (Intel Xeon).", "r²SCAN+SOC single point with band energies (10 atoms, 3×3×3 k-mesh, with a search for the band edges over many further k-points): 9 s on 16 vCPUs (Intel Xeon).", "Together these used 4.9 vCPU-minutes."]}}